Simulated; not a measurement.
{"formula": "Sr8Fe2Ru2O13", "space_group": "C2/m", "property": "band gap and magnetic moments under pressure", "method": {"name": "r²SCAN+U (U = 2.5 eV on Fe), from cells of slightly less and more volume with the shape and atoms relaxed, at 0 K", "program": "dft", "known_error": "In our tests of r²SCAN on nine mostly stiff crystals without moments, the gap's dE/d ln V was on average 1.0 eV from the measured one and its dE/dP 7 meV per GPa, though a soft crystal's error per GPa can be many times that, and those tests say nothing of a magnet's slopes."}, "notes": ["The remaining notes are on the crystal's structure and ground state.", "r²SCAN+U can choose the wrong magnetic order, or give one to a crystal that really has none."], "caution": "Some of these results are doubtful; see the notes after them.", "structure": {"cell": {"a": 11.691, "b": 12.908, "c": 5.385, "beta": 114.85}, "sites": [["Sr", "8j", 0.1229, 0.347, 0.8687], ["Sr", "8j", 0.1262, 0.1456, 0.3725], ["Fe", "4i", 0.1243, 0, 0.8734], ["Ru", "4i", 0.3766, 0, 0.6308], ["O", "2a", 0, 0, 0], ["O", "2b", 0, 0.5, 0], ["O", "2c", 0, 0, 0.5], ["O", "4i", 0.2669, 0, 0.2491], ["O", "8j", 0.1235, 0.337, 0.3702], ["O", "8j", 0.1369, 0.1556, 0.8636]], "relaxed_in": "r²SCAN+U (U = 2.5 eV on Fe)", "starting_structure": "a calculated one from the Alexandria database"}, "values": {"gap_slope_with_pressure_meV_per_GPa": -1.3, "gap_slope_with_log_volume_eV": 0.13, "least_direct_gap_slope_with_log_volume_eV": 0.08, "log_moment_slope_with_log_volume": 0.25, "hydrostatic_bulk_modulus_GPa": 101}, "ground_state": {"method": "r²SCAN+U", "program": "dft", "energy_above_hull_meV_per_atom": 73, "band_gap_eV": 0.89, "magnetic_order": "antiferromagnetic"}, "notes_on_the_results": {"notes": ["With 2% less and more volume (steps of 0.02 in ln V), and the shape and atoms relaxed, in the same magnetic order, the pressure changes by +2.10 and −1.93 GPa, which is a bulk modulus of 101 GPa. Each 1% of volume changes a by 0.54%, b by 0.18% and c by 0.41%, and the angles too.", "The r²SCAN+U gap changes by −2 meV when squeezed and by +4 meV when stretched, so dE/d ln V is 0.13 eV and dE/dP is −1.3 meV per GPa.", "The least direct gap changes by −1 meV when squeezed and by +3 meV when stretched, so its dE/d ln V is 0.08 eV and its dE/dP is −0.7 meV per GPa. The two sides differ, so that slope is rough.", "The integral of the spin density's size, which is 0.50 μB per atom, changes by −0.50% when squeezed and by +0.50% when stretched, so d ln m/d ln V is 0.25.", "A slope of under 1 eV in the volume is within the method's error, so even its sign is unsure.", "The remaining notes are on the crystal's structure and ground state.", "Against the structure on which the magnetic orders were first compared, the lowest one's relaxation strains the crystal by up to 2.1% and shifts atoms by up to 0.06 Å.", "The crystal has moments on Ru, which has no U, and in our tests on such compounds the gap in r²SCAN+U was typically a third of HSE06's.", "The ground state leaves out spin–orbit coupling, which is strong on Ru, and can change or remove the moments, and with them the order and any gap."]}, "run_times": {"this_property": ["r²SCAN+U relaxation in a fixed cell, 9 runs (25 atoms, 105 k-points, spin-polarised): from 58 s (4 steps) to 4.6 min (6 steps) on 16 vCPUs, summing to 19 min.", "r²SCAN+U single point with band energies, 3 runs (25 atoms, 105 k-points, bands at 52 k-points, spin-polarised): 88 s to 2.3 min each on 16 vCPUs (Intel Xeon), summing to 6.1 min.", "Together these used 6.6 vCPU-hours."]}}